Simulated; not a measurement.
{"formula": "RbRa2Ni2F9", "space_group": "R3m", "property": "relaxed structure and formation energy", "method": {"name": "r²SCAN+U (U = 2.4 eV on Ni)", "program": "dft", "known_error": "On oxides and halides with a U in our tests, it missed measured formation enthalpies by 0.03 eV per atom and volumes by 1% on average."}, "notes": ["DFT took every step of the relaxation. No distortion of lower symmetry was looked for, except any that an order of spins or orbitals brings, so the crystal may be unstable against one.", "The values with spin–orbit coupling rest on a further run, with no atom moved and the spins started along c. All the others leave it out.", "The hull is built from a list of measured and predicted phases of these elements, in the same method. Most of those were relaxed by a learned potential and then loosely by DFT, which in a few left the potential's cell as it was.", "The energies of the metals with a U, and of O₂, F₂ and Cl₂, each have a shift that is fitted to measured formation enthalpies.", "In our tests on fluorides of Cr and Co, the method favoured the metal's higher valence by about 0.2 eV per metal atom, which bears on the energy above the hull.", "A label such as Ra1 counts that element's sites, in the structure's order.", "The formation energy is relative to bcc Rb, bcc Ra, Ni's fitted energy and F₂'s fitted energy.", "Our list of phases has no other structure of this formula, so none was compared.", "Nearly all the compounds of Ra from which the hull is built are copies of like elements' compounds, so a missing competing phase is likelier than usual.", "Radium has no stable isotope, so this crystal is radioactive.", "In our tests on five chlorides and bromides, the gap in r²SCAN with a U was up to 1.5 eV too narrow. We have tested no fluoride, whose gap may be several eV too narrow.", "r²SCAN+U can choose the wrong magnetic order, or give one to a crystal that really has none."], "structure": {"cell": {"a": 5.854, "c": 21.418}, "sites": [["Rb", "3a", 0, 0, 0], ["Ra", "3a", 0, 0, 0.2149], ["Ra", "3a", 0, 0, 0.4207], ["Ni", "3a", 0, 0, 0.6057], ["Ni", "3a", 0, 0, 0.8244], ["F", "9b", 0.1633, 0.8367, 0.5456], ["F", "9b", 0.1661, 0.8339, 0.3183], ["F", "9b", 0.1655, 0.8345, 0.7771]], "relaxed_in": "r²SCAN+U (U = 2.4 eV on Ni)", "before_relaxation": {"source": "a guess, made by putting other elements into another crystal's structure, with its cell estimated from like compounds, by learned potentials and a fit to DFT's volumes", "space_group": "R3m", "cell": {"a": 5.795, "c": 21.054}, "sites": [["Rb", "3a", 0, 0, 0], ["Ra", "3a", 0, 0, 0.2152], ["Ra", "3a", 0, 0, 0.421], ["Ni", "3a", 0, 0, 0.6075], ["Ni", "3a", 0, 0, 0.8249], ["F", "9b", 0.1624, 0.8376, 0.5462], ["F", "9b", 0.1628, 0.8372, 0.3198], ["F", "9b", 0.1682, 0.8318, 0.7775]]}}, "values": {"formation_energy_eV_per_atom": -3.211, "energy_above_hull_meV_per_atom": 0, "band_gap_eV": 5.23, "gap_is_direct": false, "least_direct_gap_eV": 5.26, "density_g_per_cm3": 6.47, "volume_Å3_per_atom": 15.14, "magnetic_order": "ferrimagnetic", "kind_of_order_is_decided_in_this_method": true, "net_moment_μB_per_formula_unit": 0.0, "formation_energy_with_spin_orbit_eV_per_atom": -3.209, "band_gap_with_spin_orbit_eV": 5.21, "dimensions_of_bonding": 3, "is_polar": true, "nearest_neighbours_Å": {"Ni–F": 1.96, "Ra–F": 2.77, "Rb–F": 2.91}, "neighbours": {"Rb": "12 F (3 at 2.91, 6 at 2.94 and 3 at 3.11 Å) [RbF₁₂ anticuboctahedron]", "Ra1": "12 F (3 at 2.78, 3 at 2.81 and 6 at 2.93 Å) [RaF₁₂ cuboctahedron]", "Ra2": "12 F (3 at 2.77, 6 at 2.97 and 3 at 3.15 Å) [RaF₁₂ anticuboctahedron]", "Ni1 and Ni2": "6 F at 1.96 to 2.10 Å [NiF₆ octahedron, angles 86 to 97°]", "F1": "2 Ni at 2.08 and 2.10 Å (176° apart), 3 Ra (2 at 2.93 and 1 at 3.15 Å) and 1 Rb at 3.11 Å", "F2": "1 Ni at 1.96 Å, 2 Ra at 2.77 and 2.78 Å and 2 Rb at 2.94 Å", "F3": "1 Ni at 1.96 Å, 3 Ra (1 at 2.81 and 2 at 2.97 Å) and 1 Rb at 2.91 Å"}, "shortest_distances_of_other_pairs_Å": {"Ra–Ni": 3.59, "Rb–Ni": 3.62, "Rb–Ra": 3.86}, "lowest_mixture_of_other_formulas": [{"formula": "Ra2NiF6", "space_group": "I4/mmm", "share_of_atoms": 0.643, "formation_energy_eV_per_atom": -3.525, "structure_is_by_analogy": true}, {"formula": "RbNiF3", "space_group": "P6_3/mmc", "share_of_atoms": 0.357, "formation_energy_eV_per_atom": -2.647, "structure_is_from": "the Materials Project"}], "energy_above_that_mixture_meV_per_atom": 0}, "notes_on_the_results": {"notes": ["Through its 12 F, Ra1 shares faces with 4 Ra and 6 Ni, and corners with 6 Ra. Through its 12 F, Ra2 shares faces with 4 Ra and 4 Ni, and corners with 6 Ra and 3 Ni. Through its 6 F, Ni1 shares faces with 4 Ra, and corners with 3 Ra and 3 Ni (Ni–F–Ni 176°). Through its 6 F, Ni2 shares faces with 6 Ra, and corners with 3 Ni (Ni–F–Ni 176°). That count leaves out Rb.", "The relaxed crystal is itself among the listed phases, one built by analogy with a form of RbBa₂Ni₂F₉.", "Its opposed Ni moments are equal, as in an antiferromagnet, and it counts as ferrimagnetic only because no symmetry relates their sites.", "Occupations of the d shells' natural orbitals, out of 1 for each spin, with U = 2.4 eV on Ni: Ni1, majority 1.00 × 5 and minority 1.00 × 3, 0.11 × 2; Ni2, majority 1.00 × 5 and minority 1.00 × 3, 0.11 × 2.", "The band gap runs from the top of the valence bands at the zone-boundary point k = (0.5, 0, 0.5) in the spin of the negative moments to the bottom of the conduction bands at the zone-boundary point k = (0.5, 0, 0.5) in the other. The least direct gap within one spin lies at the zone-boundary point k = (0.5, 0, 0.5). Here k is in the reciprocal axes of the conventional cell."]}, "run_times": {"relaxation_and_ground_state": ["r²SCAN+U single point, 13 runs: from 18 s (14 atoms, 36 k-points, light settings) to 2.5 min (14 atoms, 196 k-points, spin-polarised) on 4 vCPUs (Intel Xeon), summing to 15 min.", "r²SCAN+U single point (28 atoms, 98 k-points, spin-polarised): 51 s on 16 vCPUs (Intel Xeon).", "r²SCAN+U relaxation (14 atoms, 4×4×4 k-mesh, spin-polarised, 9 steps): 2.7 min on 16 vCPUs (Intel Xeon).", "r²SCAN+U single point with band energies, 2 runs (14 atoms, 196 k-points, spin-polarised): 29 s (bands at 49 k-points) and 33 s (bands at 22 k-points) on 16 vCPUs.", "r²SCAN+U single point with band energies (14 atoms, 36 k-points, bands at 12 k-points, spin-polarised): 81 s on 4 vCPUs (Intel Xeon).", "r²SCAN+U+SOC single point with band energies (14 atoms, 36 k-points, bands at 12 k-points): 78 s on 16 vCPUs (Intel Xeon).", "Together these used 2.6 vCPU-hours."]}}